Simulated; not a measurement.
{"formula": "ScMnRuAl", "space_group": "F-43m", "property": "relaxed structure and formation energy", "method": {"name": "r²SCAN", "program": "dft", "known_error": "On alloys and other crystals with few anions or none in our tests, it missed measured formation enthalpies by 0.05 eV per atom and volumes by 1.5% on average. Its competing phases and elements may have used any of our builds. Put on one zero, their energies agreed within 0.13 meV per atom in nine of ten, but about one magnetic run in fifty ended in another state."}, "notes": ["A learned potential took the relaxation's first steps, and DFT finished it. No distortion of lower symmetry was looked for, except any that an order of spins or orbitals brings, so the crystal may be unstable against one.", "The hull is built from a list of measured and predicted phases of these elements, in the same method. Most of those were relaxed by a learned potential and then loosely by DFT, which in a few left the potential's cell as it was.", "In our tests the cohesive energies of 22 transition metals missed by 0.4 eV per atom on average, and a compound carries its elements' errors in proportion.", "Our list of phases has no other structure of this formula, so none was compared.", "Its gap is called direct or indirect in the zone of the magnetic cell, which is twice as large as the crystal's primitive cell and folds its bands.", "r²SCAN can choose the wrong magnetic order, or give one to a crystal that really has none."], "caution": "Some of these results are doubtful; see the notes after them.", "structure": {"cell": {"a": 6.254}, "sites": [["Sc", "4a", 0, 0, 0], ["Mn", "4c", 0.25, 0.25, 0.25], ["Ru", "4d", 0.75, 0.75, 0.75], ["Al", "4b", 0.5, 0.5, 0.5]], "relaxed_in": "r²SCAN", "before_relaxation": {"source": "a calculated one from the Open Quantum Materials Database", "space_group": "F-43m", "cell": {"a": 6.233}, "sites": [["Sc", "4a", 0, 0, 0], ["Mn", "4c", 0.25, 0.25, 0.25], ["Ru", "4d", 0.75, 0.75, 0.75], ["Al", "4b", 0.5, 0.5, 0.5]]}}, "values": {"formation_energy_eV_per_atom": -0.523, "energy_above_hull_meV_per_atom": 2, "cohesive_energy_eV_per_atom": 4.81, "band_gap_eV": 0.06, "gap_is_direct": false, "least_direct_gap_eV": 0.43, "density_g_per_cm3": 6.19, "volume_Å3_per_atom": 15.29, "magnetic_order": "antiferromagnetic", "kind_of_order_is_decided_in_this_method": true, "net_moment_μB_per_formula_unit": 0.0, "dimensions_of_bonding": 3, "is_polar": false, "nearest_neighbours_Å": {"Mn–Al": 2.71, "Sc–Mn": 2.71, "Sc–Ru": 2.71}, "neighbours": {"Sc": "4 Ru at 2.71 Å, 4 Mn at 2.71 Å and 6 Al at 3.13 Å", "Mn": "4 Sc at 2.71 Å, 4 Al at 2.71 Å and 6 Ru at 3.13 Å", "Ru": "4 Sc at 2.71 Å, 4 Al at 2.71 Å and 6 Mn at 3.13 Å", "Al": "4 Mn at 2.71 Å, 4 Ru at 2.71 Å and 6 Sc at 3.13 Å"}, "lowest_mixture_of_other_formulas": [{"formula": "Sc6Ru5Al7", "space_group": "P6_3/mcm", "share_of_atoms": 0.5, "formation_energy_eV_per_atom": -0.714, "structure_is_by_analogy": true}, {"formula": "Mn", "share_of_atoms": 0.194}, {"formula": "MnRuAl", "space_group": "P-3m1", "share_of_atoms": 0.167, "formation_energy_eV_per_atom": -0.537, "structure_is_from": "our own calculations"}, {"formula": "Sc3Ru2", "space_group": "I4/mmm", "share_of_atoms": 0.139, "formation_energy_eV_per_atom": -0.564, "structure_is_by_analogy": true}], "energy_above_that_mixture_meV_per_atom": 2}, "notes_on_the_results": {"notes": ["The formation energy is relative to hcp Sc (ferromagnetic in r²SCAN, unlike the real metal; the moments lower that metal by about 40 meV per Sc atom), antiferromagnetic δ-Mn (lower in r²SCAN than its usual form), hcp Ru and fcc Al.", "Calculated moments can open a gap as narrow as this crystal's in one that is really a metal, as r²SCAN's do in TaSe₂, though a real gap may also be wider."]}, "run_times": {"relaxation_and_ground_state": ["The learned potential PET-OMat, first guess at the structure, which DFT may not use (4 atoms): 7 s on 4 vCPUs (AMD EPYC).", "r²SCAN single point, 6 runs (spin-polarised): from 9 s (4 atoms, 6×6×6 k-mesh) to 32 s (8 atoms, 512 k-points, light settings) on 4 vCPUs (Intel Xeon), summing to 2.1 min.", "r²SCAN single point, 2 runs (spin-polarised): 12 s (16 atoms, 256 k-points, light settings) and 41 s (8 atoms, 1,728 k-points) on 16 vCPUs (Intel Xeon).", "r²SCAN relaxation (4 atoms, 9×9×9 k-mesh, spin-polarised, 4 steps): 22 s on 4 vCPUs (Intel Xeon).", "r²SCAN relaxation, 3 runs (spin-polarised): from 7 s (8 atoms, 338 k-points, 4 steps) to 16 s (4 atoms, 15×15×15 k-mesh, 4 steps) on 16 vCPUs (Intel Xeon), summing to 32 s.", "r²SCAN single point with band energies, 3 runs (8 atoms, 1,728 k-points, spin-polarised): from 15 s (bands at 34 k-points) to 51 s (bands at 181 k-points) on 16 vCPUs (Intel Xeon), summing to 89 s.", "Together these used 57 vCPU-minutes."]}}